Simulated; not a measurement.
{"series": "Guests making the same hops into vacancies of amorphous TiSi, in which only the guest changes", "guest": "Ga", "host": "amorphous TiSi", "what": "One Ga atom on a site of Ti, hopping into a vacancy of that site's element beside it. A real glass needn't diffuse by vacancies, which can close up, above all when it's warm.", "method": "Plane-wave PAW DFT in our DFT code, in neutral cells at the host's own lattice, with a Gaussian smearing of 0.1 eV and no vibrational terms. r²SCAN relaxed the atoms to about 0.025 eV/Å, and ran climbing-image elastic bands to 0.06, at the one k-point (¼, ¼, ¼) and without the program's default test that a top has only one unstable direction. Its energies are single points with a search for lower electronic states, on a shifted 2×2×2 mesh, with a smooth cutoff centred on 510 eV, and are extrapolated to no smearing. PBEsol and RPBE have the same structures, scaled to the host's volume in that functional, with no relaxation or search of their own, so a very low barrier can come out negative. They start from r²SCAN's state, or for a foreign guest from V to Ni afresh, with a moment on it.", "search": "The learned potential PET-MAD-S 1.6 tried 24 random vacancies, each with up to three of its nearest like atoms. 23 stayed open at both ends of a hop with a barrier, and each took its easiest such hop. r²SCAN ran 12 of them for the host's own atom, and these are among those that it confirmed. So they aren't a fair sample of all its sites, and probably favour that atom over a guest. A guest starts from that atom's band. The potential also relaxed three bowed paths for it, and r²SCAN ran the lowest that went another way, if that was about as low. Other neighbours' hops, and the vacancy's way back round the guest, weren't tried.", "definitions": "The substitution energy is that of exchanging a host atom for the guest, with both elements as reservoirs. It and the binding count from any lower state to which the host relaxed once its atom was put back (host_settled_by_eV). A vacancy's formation energy is against its own element too. The binding is positive where the guest makes the vacancy cheaper to form. The barrier is the path's top over its start. The activation over the host's own atom is the guest's barrier, less that atom's on the same hop and less the binding. An element's reference is its crystal, relaxed in each functional: orthorhombic (α) Ga; hexagonal close-packed Ti. A rate is (kT/h) exp(−barrier/kT), with that prefactor assumed, for a guest that is already at the start. It ignores the hop back, and so is no rate of diffusion. Neighbours lie within 0.45 Å of the sum of the two covalent radii. Charges and volumes are Bader's, and are null where the program warned of unstable basins at or beside the guest, and for Be, whose charges proved erratic. Moments are Hirshfeld's, and in a host that is otherwise no magnet a small one on the cell alone may be an artefact. atoms_near lists those within 3.6 Å of the guest, by their x, y and z from it in Å. band is at the one k-point, and gives each image's distance of the guest from its start in Å, and its energy in eV. Of the other bands, an unfinished one was usually stopped as too high, so its top is no saddle, and one to no well ends under 0.05 eV below its top. band's_warnings are the program's own codes. estimated_change_at_a_relaxed_volume_eV comes from the pressures and the bulk modulus, and isn't included in any value.", "lab_check": "This sort of host hasn't been checked. In metallic glasses, changes between guests in the main method's mean activation over the host's own atom missed those in measured activation energies of diffusion by 105% of their size.", "known_errors": "Sites differ, and one guest's barriers in one host scatter by a median 60% of their mean. A missed path leaves a barrier too high. Twice as many bowed paths from another seed moved 48 barriers by a mean of 0.000 eV (0.0% of their mean size). Going from the one k-point to the mesh moved 1309 barriers of voids and vacancies by a mean of 0.05 eV (5% of their mean size), and a 3×3×3 mesh then moved 16 voids' barriers by a mean of 0.02 eV (1% of their mean size). VASP's r²SCAN, on the same structures, differed from 23 barriers by a mean of 0.005 eV (0.5% of their mean size). The test of a top's order left 13 voids' barriers unchanged, 12 of them in metallic glasses. Three more, in trial cells of nitrides, gave no comparison, as the repeat found a lower start. No larger cell was tried.", "the_host": {"cells": "3 periodic cells with no surface, chosen from four or five for a low energy and no strong Bragg peak, though so small a cell can be partly ordered or demixed. Learned potentials quenched them from the melt (NEP89, under 1 GPa, at about 2, 10 and 30 K/ps). The learned PET-MAD-S 1.6 annealed each briefly and kept whichever of 450 or more local disturbances, swaps of unlike atoms among them, lowered it, and r²SCAN relaxed it to about zero stress. Such a glass can still settle further, and a deposited film can be more porous, less pure or crystalline.", "atoms_in_a_cell": {"Si": 54, "Ti": 54}, "in_r²SCAN_without_spin": {"density_g_cm3": 4.21, "one_cell's_rough_bulk_modulus_GPa": 140, "states_at_the_Fermi_level_per_eV_and_atom": 0.58, "mean_Bader_charges_e": {"Si": -1.16, "Ti": 1.16}}}, "over_the_hops": {"on_Ti_sites": {"substitution_energy_eV": {"count": 4, "mean": {"r²SCAN": 1.38, "PBEsol": 1.2, "RPBE": 1.27}, "r²SCAN's_range": [0.77, 2.22], "r²SCAN's_standard_error": 0.34, "methods'_agreement_beyond_0.05_eV": {"on_each_member's_sign": {"agree": 4, "disagree": 0}, "on_each_pair's_order": {"agree": 6, "disagree": 0}}}, "binding_to_the_vacancy_eV": {"count": 2, "mean": {"r²SCAN": -0.39, "PBEsol": -0.36, "RPBE": -0.31}, "r²SCAN's_range": [-0.45, -0.32], "r²SCAN's_standard_error": 0.06, "methods'_agreement_beyond_0.05_eV": {"on_each_member's_sign": {"agree": 2, "disagree": 0}, "on_each_pair's_order": {"agree": 1, "disagree": 0}}}, "barrier_eV": {"count": 2, "mean": {"r²SCAN": 0.09, "PBEsol": 0.1, "RPBE": 0.09}, "r²SCAN's_range": [0.08, 0.11], "r²SCAN's_standard_error": 0.02, "methods'_agreement_beyond_0.05_eV": {"on_each_member's_sign": {"agree": 1, "disagree": 0, "too_close_to_tell": 1}, "on_each_pair's_order": {"agree": 0, "disagree": 0, "too_close_to_tell": 1}}}, "activation_over_the_host's_own_atom_eV": {"count": 2, "mean": {"r²SCAN": -0.46, "PBEsol": -0.54, "RPBE": -0.46}, "r²SCAN's_range": [-0.68, -0.23], "r²SCAN's_standard_error": 0.22, "methods'_agreement_beyond_0.05_eV": {"on_each_member's_sign": {"agree": 2, "disagree": 0}, "on_each_pair's_order": {"agree": 1, "disagree": 0}}}}}, "hops": [{"hop": 1, "cell": 1, "between_sites_of": "Ti", "doubts": ["Some of these results are doubtful; see the notes after them."], "barrier_eV": {"r²SCAN": 0.11, "PBEsol": 0.16, "RPBE": 0.12}, "end_over_start_eV": {"r²SCAN": 0.08, "PBEsol": 0.11, "RPBE": 0.11}, "substitution_energy_eV": {"r²SCAN": 0.77, "PBEsol": 0.67, "RPBE": 0.71}, "binding_to_the_vacancy_eV": {"r²SCAN": -0.45, "PBEsol": -0.39, "RPBE": -0.34}, "activation_over_the_host's_own_atom_eV": {"r²SCAN": -0.23, "PBEsol": -0.28, "RPBE": -0.24}, "barrier_of_the_host's_own_atom_eV": {"r²SCAN": 0.79, "PBEsol": 0.83, "RPBE": 0.7}, "vacancy's_formation_energy_with_no_guest_eV": {"r²SCAN": 2.57, "PBEsol": 2.69, "RPBE": 2.38}, "log10_of_the_hop's_rate_per_s": {"100 °C": {"r²SCAN": 11.4, "PBEsol": 10.7, "RPBE": 11.2, "spread": 0.7}, "400 °C": {"r²SCAN": 12.3, "PBEsol": 11.9, "RPBE": 12.2, "spread": 0.4}}, "in_r²SCAN": {"with_no_vacancy": {"distance_from_the_site_Å": 0.2, "neighbours": {"Si": {"count": 2, "shortest_Å": 2.64, "mean_Å": 2.68}, "Ti": {"count": 6, "shortest_Å": 2.64, "mean_Å": 2.8}}, "charge_e": -0.35, "volume_Å³": 16.7, "moment_μB": 0.0}, "at_the_start": {"neighbours": {"Ti": {"count": 5, "shortest_Å": 2.72, "mean_Å": 2.86}}, "charge_e": -0.15, "volume_Å³": 17.4, "moment_μB": 0.0, "atoms_near": "Ti -1.39 -1.52 -1.78; Ti 1.63 1.31 1.77; Si 2.15 1.55 -0.88; Si 1.89 -1.64 1.29; Si -1.17 1.50 2.08; Si 0.34 -2.78 -0.37; Ti -0.07 1.74 -2.24; Si -1.78 -2.04 1.08; Ti -0.22 -0.81 2.82; Ti -2.93 0.35 0.69; Si -1.69 2.64 -0.42; Si -2.57 0.75 -1.84; Si 0.41 -0.49 -3.33; Ti 0.66 3.47 0.23"}, "at_the_top": {"neighbours": {"Si": {"count": 3, "shortest_Å": 2.59, "mean_Å": 2.62}, "Ti": {"count": 3, "shortest_Å": 2.6, "mean_Å": 2.67}}, "charge_e": -0.04, "volume_Å³": 17.2, "moment_μB": 0.0, "atoms_near": "Si -0.38 -2.54 0.26; Ti -1.94 -1.18 -1.27; Ti 1.32 1.12 1.95; Si 1.21 -1.46 1.79; Si 1.74 1.98 -0.44; Ti -0.57 2.14 -1.69; Si -0.11 -0.09 -2.80; Si -1.14 1.91 2.31; Si -2.40 -1.59 1.75; Si -3.04 1.15 -1.14; Ti -0.78 -0.41 3.41; Si 2.18 -2.78 -0.17; Ti 0.94 -2.41 -2.42"}, "moving_most_across_the_top": "the guest", "at_the_end": {"neighbours": {"Si": {"count": 4, "shortest_Å": 2.51, "mean_Å": 2.61}, "Ti": {"count": 4, "shortest_Å": 2.71, "mean_Å": 2.86}}, "charge_e": -0.06, "volume_Å³": 18.0, "moment_μB": 0.0}, "jump_Å": 1.94, "neighbours_left_behind": 2, "other_atoms_that_moved_over_1_Å": [], "band": [[0.0, 0.0], [0.1, 0.03], [0.2, 0.08], [0.3, 0.07], [0.5, 0.09], [0.9, 0.16], [1.4, 0.1], [1.9, 0.02]], "moved_with_spin": false, "rise_in_the_cell's_pressure_from_start_to_top_GPa": 0.13, "estimated_change_at_a_relaxed_volume_eV": {"barrier": 0.0}}, "notes_on_the_results": {"doubts": ["The end lies under 0.05 eV below the top, on the band or in the single points, so the guest may fall straight back.", "At the end, the guest lies over 1 Å from its place in the hop of the host's own atom."]}}, {"hop": 2, "cell": 1, "between_sites_of": "Ti", "no_barrier": "From both sites the guest relaxed to within 1 Å of one place, so it makes no hop between them.", "no_binding": "The guest's places with and without the vacancy are 1.2 Å apart, so the difference between two sites might count as binding.", "doubts": ["At the start, the guest lies over 1 Å from its place in the hop of the host's own atom."], "substitution_energy_eV": {"r²SCAN": 2.22, "PBEsol": 1.95, "RPBE": 2.0}, "barrier_of_the_host's_own_atom_eV": {"r²SCAN": 0.69, "PBEsol": 0.48, "RPBE": 0.59}, "vacancy's_formation_energy_with_no_guest_eV": {"r²SCAN": 2.22, "PBEsol": 2.21, "RPBE": 2.04}, "in_r²SCAN": {"with_no_vacancy": {"distance_from_the_site_Å": 0.4, "neighbours": {"Si": {"count": 4, "shortest_Å": 2.51, "mean_Å": 2.58}, "Ti": {"count": 4, "shortest_Å": 2.69, "mean_Å": 2.9}}, "charge_e": 0.04, "volume_Å³": 14.7, "moment_μB": 0.0}, "at_the_start": {"neighbours": {"Si": {"count": 4, "shortest_Å": 2.53, "mean_Å": 2.59}, "Ti": {"count": 3, "shortest_Å": 2.7, "mean_Å": 2.77}}, "charge_e": 0.03, "volume_Å³": 15.8, "moment_μB": 0.0, "atoms_near": "Si 0.72 2.26 -0.88; Si 0.20 -0.01 -2.57; Si 1.20 -0.27 2.33; Si 0.65 -2.26 1.19; Ti -0.20 -2.31 -1.39; Ti 0.10 2.03 1.80; Si -2.22 1.20 1.27; Ti -1.31 -0.83 2.45; Si -2.43 -1.61 -0.02; Ti 2.86 1.51 0.89; Si 3.47 -0.92 0.22"}}}, {"hop": 3, "cell": 2, "between_sites_of": "Ti", "no_barrier": "From both sites the guest relaxed to within 1 Å of one place, so it makes no hop between them.", "no_binding": "The guest's places with and without the vacancy are 1.0 Å apart, so the difference between two sites might count as binding.", "doubts": ["At the start, the guest lies over 1 Å from its place in the hop of the host's own atom."], "substitution_energy_eV": {"r²SCAN": 0.9, "PBEsol": 0.73, "RPBE": 0.93}, "barrier_of_the_host's_own_atom_eV": {"r²SCAN": 1.09, "PBEsol": 1.05, "RPBE": 1.0}, "vacancy's_formation_energy_with_no_guest_eV": {"r²SCAN": 1.97, "PBEsol": 2.03, "RPBE": 1.84}, "in_r²SCAN": {"with_no_vacancy": {"distance_from_the_site_Å": 0.3, "neighbours": {"Si": {"count": 2, "shortest_Å": 2.45, "mean_Å": 2.52}, "Ti": {"count": 7, "shortest_Å": 2.67, "mean_Å": 2.84}}, "charge_e": -0.34, "volume_Å³": 16.6, "moment_μB": 0.0}, "at_the_start": {"neighbours": {"Si": {"count": 3, "shortest_Å": 2.54, "mean_Å": 2.67}, "Ti": {"count": 4, "shortest_Å": 2.73, "mean_Å": 2.78}}, "charge_e": -0.07, "volume_Å³": 17.3, "moment_μB": 0.0, "cell's_moment_μB": 0.8, "atoms_near": "Si -1.34 -0.39 -2.13; Si 1.20 -2.40 0.26; Ti 2.69 -0.25 0.44; Si -1.57 0.12 2.28; Ti 0.83 1.26 2.33; Ti 1.19 -1.07 -2.27; Si 1.90 1.26 -1.61; Ti -2.76 0.51 -0.21; Si 1.33 -1.23 2.42; Si 2.25 2.41 0.46; Si -1.15 -3.32 0.30"}}}, {"hop": 4, "cell": 3, "between_sites_of": "Ti", "barrier_eV": {"r²SCAN": 0.08, "PBEsol": 0.05, "RPBE": 0.06}, "end_over_start_eV": {"r²SCAN": -0.14, "PBEsol": -0.05, "RPBE": -0.08}, "substitution_energy_eV": {"r²SCAN": 1.64, "PBEsol": 1.46, "RPBE": 1.45}, "binding_to_the_vacancy_eV": {"r²SCAN": -0.32, "PBEsol": -0.32, "RPBE": -0.27}, "activation_over_the_host's_own_atom_eV": {"r²SCAN": -0.68, "PBEsol": -0.81, "RPBE": -0.69}, "barrier_of_the_host's_own_atom_eV": {"r²SCAN": 1.08, "PBEsol": 1.18, "RPBE": 1.02}, "vacancy's_formation_energy_with_no_guest_eV": {"r²SCAN": 2.47, "PBEsol": 2.56, "RPBE": 2.29}, "log10_of_the_hop's_rate_per_s": {"100 °C": {"r²SCAN": 11.8, "PBEsol": 12.2, "RPBE": 12.0, "spread": 0.4}, "400 °C": {"r²SCAN": 12.6, "PBEsol": 12.8, "RPBE": 12.7, "spread": 0.2}}, "in_r²SCAN": {"with_no_vacancy": {"distance_from_the_site_Å": 0.6, "neighbours": {"Si": {"count": 3, "shortest_Å": 2.57, "mean_Å": 2.66}, "Ti": {"count": 4, "shortest_Å": 2.79, "mean_Å": 2.95}}, "charge_e": -0.02, "volume_Å³": 17.3, "moment_μB": 0.0}, "at_the_start": {"neighbours": {"Si": {"count": 2, "shortest_Å": 2.57, "mean_Å": 2.6}, "Ti": {"count": 4, "shortest_Å": 2.81, "mean_Å": 2.99}}, "charge_e": 0.04, "volume_Å³": 18.2, "moment_μB": 0.0, "cell's_moment_μB": 0.7, "atoms_near": "Si -0.07 -1.10 2.32; Si 1.84 1.87 0.19; Ti -2.00 0.62 1.87; Si -1.43 -2.22 -1.05; Ti 0.86 -2.79 -0.01; Si -1.73 -0.34 -2.41; Si 1.77 -1.30 -2.09; Ti 3.05 -0.31 0.01; Ti 0.72 1.45 2.73; Si -2.89 1.53 -0.44; Si 0.18 0.62 -3.37; Si 0.69 2.76 -1.95; Ti -2.01 -2.42 1.48; Si 2.30 -1.24 2.42"}, "at_the_top": {"neighbours": {"Si": {"count": 3, "shortest_Å": 2.55, "mean_Å": 2.65}, "Ti": {"count": 2, "shortest_Å": 2.67, "mean_Å": 2.87}}, "charge_e": 0.16, "volume_Å³": 18.1, "moment_μB": 0.0, "atoms_near": "Si 2.24 1.22 0.05; Ti -1.86 -0.03 1.92; Si -2.47 0.90 -0.61; Si 0.33 -1.61 2.15; Si -1.23 -0.95 -2.50; Ti 1.13 0.93 2.69; Si 1.14 2.12 -2.05; Si -0.96 -2.81 -1.12; Si -3.21 -1.38 0.18; Si -0.99 2.38 2.45; Si 0.64 0.03 -3.50"}, "moving_most_across_the_top": "the guest", "at_the_end": {"neighbours": {"Si": {"count": 4, "shortest_Å": 2.53, "mean_Å": 2.67}, "Ti": {"count": 3, "shortest_Å": 2.72, "mean_Å": 2.9}}, "charge_e": 0.1, "volume_Å³": 17.6, "moment_μB": 0.0}, "jump_Å": 2.39, "neighbours_left_behind": 3, "other_atoms_that_moved_over_1_Å": [], "band": [[0.0, 0.0], [0.2, 0.02], [0.6, 0.07], [0.8, 0.08], [0.9, 0.07], [1.2, 0.02], [1.6, -0.12], [1.8, -0.15], [2.0, -0.15], [2.2, -0.16], [2.4, -0.17]], "other_bands'_tops_eV": ["0.08"], "moved_with_spin": false, "rise_in_the_cell's_pressure_from_start_to_top_GPa": -0.04, "estimated_change_at_a_relaxed_volume_eV": {"barrier": 0.0}}}], "run_times": ["r²SCAN relaxations and elastic bands in our DFT code, for a hop into a vacancy, 4 runs (107 atoms): 23 to 32 s each on one H200.", "searches for lower electronic states, and single points in r²SCAN, PBEsol and RPBE, in our DFT code, 6 runs (107 to 108 atoms): 31 to 106 s each on one H200.", "a search for paths on the learned potential PET-MAD-S 1.6, 4 runs (107 atoms): 62 to 649 s each on 4 vCPUs (AMD EPYC, Intel Xeon).", "r²SCAN relaxations and elastic bands in our DFT code, for a hop into a vacancy, 4 runs (107 atoms): 15 to 52 s each on one H100.", "searches for lower electronic states, and single points in r²SCAN, PBEsol and RPBE, in our DFT code, 9 runs (107 to 108 atoms): 34 to 115 s each on one H100.", "r²SCAN relaxations in our DFT code, of a guest on the host's site, 4 runs (108 atoms): 110 to 331 s each on 8 vCPUs (AMD EPYC, AMD EPYC 9755, Intel Xeon).", "r²SCAN relaxation of an element's crystal in our DFT code, 2 runs (2 to 4 atoms): 12 to 23 s each on 8 vCPUs (AMD EPYC).", "PBEsol relaxation of an element's crystal in our DFT code, 2 runs (2 to 4 atoms): 8 to 18 s each on 8 vCPUs (AMD EPYC).", "RPBE relaxation of an element's crystal in our DFT code, 2 runs (2 to 4 atoms): 8 to 18 s each on 8 vCPUs (AMD EPYC)."]}